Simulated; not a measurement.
{"formula": "LiMnI3", "space_group": "C2/m", "property": "refractive index and optical absorption", "method": {"name": "r²SCAN+U+rVV10 by independent particles, moved to HSE06's gap, without excitons, local fields, phonons or spin–orbit coupling", "program": "dft", "known_error": "We have no test on magnets, and in our tests on 54 other crystals with direct gaps over 1.2 eV, it missed the refractive index measured below the gap by 3% on average."}, "notes": ["In a magnet one shift for all transitions is crude, and those within an ion's own shell, which colour many such crystals, are missing. Local fields would lower the index and the absorption most for light polarised perpendicular to its layers. In our tests on four layered semiconductors, that index less the one within the layers was 0.2 to 0.6 too high, so a large birefringence may be half the real one, and a small one many times too small or of the wrong sign. If p, d or f levels of I form a band edge, spin–orbit coupling mixes them, which can brighten a weak or forbidden transition, though not one that parity forbids, and can shrink the spread between polarisations.", "Spin–orbit coupling, which is left out, narrows the band gap by an estimated 0.20 eV, and may move the onsets by as much.", "The onsets share the error of HSE06's gap. We have no test on such salts of divalent manganese, and in our tests on ten ionic halides without moments, to which it gave 4 to 6 eV, HSE06 was 1.1 to 2.6 eV narrower than the measured band gap.", "The remaining notes are on the crystal's structure and ground state.", "In our tests on five chlorides and bromides, the gap in r²SCAN with a U was up to 1.5 eV too narrow.", "With spin–orbit coupling a gap in r²SCAN+U+rVV10 is usually too narrow, so it needn't be nearer the real one than the gap without.", "r²SCAN+U+rVV10 can choose the wrong magnetic order, or give one to a crystal that really has none."], "caution": "The crystal's structure or ground state is in some doubt; see the notes after the results.", "structure": {"cell": {"a": 14.365, "b": 4.244, "c": 11.708, "beta": 94.16}, "sites": [["Li", "4i", 0.1546, 0, 0.3985], ["Mn", "4i", 0.4267, 0, 0.2064], ["I", "4i", 0.1345, 0, 0.9226], ["I", "4i", 0.354, 0, 0.4166], ["I", "4i", 0.3853, 0, 0.7594]], "relaxed_in": "r²SCAN+U+rVV10 (U = 1.7 eV on Mn)", "starting_structure": "a calculated one from the Alexandria database"}, "values": {"refractive_index_at_long_wavelengths": 1.95, "electronic_permittivity": 3.82, "refractive_index_at_589_nm": 2.02, "refractive_index_at_589_nm_by_polarisation": {"at 10° from a": 2.0, "along b": 2.02, "nearly perpendicular to the ab plane": 2.03}, "birefringence_at_long_wavelengths": 0.031, "birefringence_at_589_nm": 0.034, "abbe_number": 22, "onset_of_direct_absorption_at_1_per_μm_eV": 4.37, "onset_above_band_gap_eV": 0.18, "onset_of_direct_absorption_at_10_per_μm_eV": 4.61, "direct_absorption_at_589_nm_per_μm": 0, "efficiency_of_an_ideal_solar_cell_0.5_μm_thick_by_direct_absorption_percent": 0.0}, "ground_state": {"method": "r²SCAN+U+rVV10", "program": "dft", "energy_above_hull_meV_per_atom": 57, "magnetic_order": "antiferromagnetic"}, "notes_on_the_results": {"notes": ["Every transition is moved up by 0.66 eV, which makes the least direct gap 4.22 eV, as in HSE06. The band gap in HSE06 is 4.19 eV, and without phonons nothing is absorbed between the two.", "The transition across r²SCAN+U+rVV10's least direct gap is weak: its Kane energy 2|p|²/m is 0.31 eV, as a mean over polarisations. That is summed over the 2 transitions within about 0.03 eV of the lowest. The first transition at that point whose mean Kane energy is 1 eV or more lies 0.31 eV higher.", "Some polarisation reaches 1 per μm at 4.26 eV, and at 4.45 eV all of them do, a spread of 0.18 eV. The first polarisation lies at 31° from a and the last at 32° from a, 62° apart. In between, the strongest absorption falls back to 1.7 per μm, at 4.36 eV.", "Up to 11 eV, the mean ε₂, smoothed by 0.1 eV, has peaks of 3.4 at 5.9 eV and 6.8 at 8.0 eV.", "The remaining notes are on the crystal's structure and ground state.", "Learned potentials relaxed some other structures of this formula and put them higher, and DFT didn't calculate them, so one may still be lower.", "The ground state's band edges weren't searched for again with spin–orbit coupling, so its gap with that may be too wide."]}, "run_times": {"this_property": ["HSE06 single point with band energies (20 atoms, 8 k-points, bands at 6 k-points, spin-polarised): 61 s on 32 vCPUs (AMD EPYC).", "r²SCAN+U+rVV10 single point with independent-particle optics (20 atoms, 72 k-points, 279 bands, k·p interpolation between the k-points, spin-polarised): 4.2 min on 16 vCPUs (AMD EPYC).", "r²SCAN+U+rVV10 single point with independent-particle optics (20 atoms, 72 k-points, 1 k-point for the optics, 76 empty bands, spin-polarised): 90 s on 16 vCPUs (AMD EPYC).", "Together these used 2.1 vCPU-hours."]}}